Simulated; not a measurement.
{"material": "amorphous B₇₆H₂₄ at 2.201 g/cm³", "family": "covalent amorphous films", "design": {"base": "B", "second": "H", "second_percent": 24, "third": null, "third_percent": 0, "fourth": null, "fourth_percent": 0, "packing": 102}, "nominal_atomic_percent": {"B": 76.0, "H": 24.0}, "method": "One cell of this glass, which learned potentials quenched from the melt and DFT then relaxed. One cell's values scatter about the glass's. Springs hindered gas molecules from forming while it was hot, and where there is Si they also hinder any O from bonding to C or H. The density is an input. So fast a quench leaves far more dangling bonds than a real film has, and the composition may really crystallise or unmix. VASP then calculated the cells in r²SCAN+rVV10 at one k-point, without spin. A cell counts as relaxed if no force is over 0.15 eV/Å. A learned potential proposes how the ions follow a strain or a field, and directions in which it slides are pinned. That can leave one cell's modulus a fifth too high. The moduli are Voigt's averages, an upper bound. Neighbours are counted within 0.4 Å of the sum of their covalent radii but not across four-membered rings, and their means are over the atoms other than hydrogen. The mean bond length averages each kind of bond's median, and leaves out bonds to hydrogen. The formation energy is from the elements' crystals and molecules, whose runs had their own cutoff and k-meshes, with no correction. The electrons' responses are plain r²SCAN's. The spectrum is of independent electrons on a finer mesh, with the empty bands raised by HSE06's shift. The index is at 633 nm, from ε∞ in a finite field, with that spectrum's dispersion. A defect's absorption can pull a cell's index below √ε∞.", "check_against_measurements": {"summary": "Against measurements on deposited films, at their measured densities, this method's mean error, and its root-mean-square error in a change, were: Young's modulus 15% high and 31% (9 cases, and 4 with no value); index 31% high and 76% (10 cases, and 7 with no value); dielectric constant κ 4% low and 23% (13 cases, and 1 with no value). Over amorphous materials of all sorts, they were 1% high and 2% for 50 bond lengths, and 1% high and 13% for 53 coordination numbers. The index did no better than predicting no change. No formation energy or thermal conductivity was compared.", "properties": {"Young's modulus": {"bar": "missed, with an error in a change of 31%, against a bar of 22% and 143% for predicting no change", "least_change_taken_as_resolved": "37%"}, "dielectric constant κ": {"bar": "missed, with an error in a change of 23%, against a bar of 15% and 40% for predicting no change", "least_change_taken_as_resolved": "27%"}, "mean bond length": {"bar": "missed, with an error in a change of 2.7% among films, against a bar of 2% and 22% for predicting no change", "least_change_taken_as_resolved": "4%"}, "mean coordination number": {"bar": "missed, with an error in a change of 13% (15% among films), against a bar of 10% and 69% for predicting no change", "least_change_taken_as_resolved": "17%"}}, "failed": {"refractive index": "an error in a change of 76%, against a bar of 3.5% and 18% for predicting no change"}}, "caution": "Some of these results are doubtful; see the notes after them.", "atoms_in_the_cell": {"B": 91, "H": 29}, "density_g_per_cm3": 2.201, "youngs_modulus_gpa": 294.206, "mean_coordination": 6.22, "mean_bond_length_angstrom": 1.766, "formation_energy_ev_per_atom": 0.139, "pressure_gpa": 13.037, "bulk_modulus_gpa": 184.953, "shear_modulus_gpa": 119.123, "hse06_gap_between_levels_at_gamma_ev": 0.939, "failures": ["It gave no response to a field. Its ε∞ was very uneven or far too large, as a level in the gap can make it, and is left out."], "structure_from_the_learned_potential": {"cubic_cell_side_angstrom": 9.143, "positions_angstrom": {"B": [[2.853, 5.602, 2.385], [7.35, 5.526, 4.432], [4.414, 4.021, 5.207], [9.106, 5.496, 3.846], [5.022, 4.057, 3.627], [6.713, 8.539, 6.14], [9.109, 8.913, 8.45], [6.562, 4.069, 6.964], [3.788, 4.957, 1.175], [0.284, 3.44, 8.839], [0.652, 8.538, 6.348], [7.303, 1.16, 6.839], [7.016, 3.059, 1.353], [6.504, 5.883, 1.611], [7.368, 8.335, 8.946], [6.697, 7.056, 2.875], [1.824, 7.772, 3.735], [3.627, 8.274, 0.134], [2.637, 8.609, 2.554], [3.702, 4.061, 2.62], [3.395, 1.079, 3.08], [3.957, 0.292, 5.82], [7.908, 4.116, 3.661], [7.413, 6.831, 6.51], [5.161, 5.625, 0.647], [6.501, 4.519, 0.65], [4.683, 1.089, 4.442], [4.003, 3.294, 1.171], [2.249, 7.134, 9.102], [1.405, 4.687, 8.626], [8.103, 6.96, 8.066], [3.446, 7.087, 3.129], [8.15, 1.124, 4.267], [2.794, 2.402, 0.474], [2.188, 8.634, 5.403], [4.237, 8.434, 2.142], [0.082, 2.465, 4.311], [9.092, 6.991, 1.432], [6.371, 5.014, 3.148], [7.45, 2.704, 4.543], [3.806, 7.766, 5.903], [0.206, 4.143, 2.573], [7.97, 5.782, 0.59], [6.523, 1.395, 3.667], [5.436, 2.614, 4.828], [8.137, 0.484, 2.588], [7.79, 1.533, 1.027], [1.886, 0.322, 3.789], [5.183, 3.176, 6.484], [0.822, 7.513, 7.896], [1.142, 2.09, 0.346], [7.381, 7.338, 1.213], [0.231, 1.365, 1.693], [9.134, 6.848, 6.634], [2.25, 8.584, 0.952], [2.052, 3.987, 3.122], [2.817, 6.931, 4.832], [0.803, 7.908, 0.412], [1.102, 5.583, 2.243], [8.278, 0.275, 5.713], [2.901, 1.173, 4.841], [5.146, 0.544, 2.855], [8.33, 7.799, 5.457], [6.381, 0.137, 7.862], [1.015, 0.451, 0.518], [0.254, 4.859, 0.861], [6.296, 1.689, 2.0], [4.55, 6.952, 4.581], [8.149, 7.001, 4.01], [1.873, 3.09, 8.297], [3.075, 4.132, 8.967], [2.258, 5.626, 0.685], [7.779, 0.853, 8.56], [5.443, 2.647, 0.724], [8.98, 0.917, 7.131], [2.643, 0.66, 8.984], [7.777, 4.045, 5.752], [6.755, 2.588, 6.155], [6.503, 3.184, 3.1], [5.323, 7.85, 3.351], [0.457, 7.003, 3.098], [5.195, 4.925, 6.428], [5.395, 5.483, 4.732], [2.854, 2.534, 2.284], [8.861, 3.002, 1.276], [0.494, 1.15, 3.355], [0.971, 2.632, 2.684], [6.741, 5.444, 5.985], [8.184, 7.936, 2.579], [6.533, 7.633, 7.651], [5.268, 8.503, 5.137]], "H": [[2.233, 7.232, 7.811], [8.567, 3.342, 8.068], [5.564, 7.027, 7.822], [1.291, 5.242, 7.609], [7.003, 4.072, 8.067], [0.602, 1.785, 6.999], [3.742, 4.365, 8.034], [4.486, 2.56, 7.189], [4.122, 0.819, 6.844], [3.249, 4.033, 5.312], [4.949, 6.454, 8.996], [7.839, 5.736, 8.474], [2.493, 2.17, 5.308], [8.873, 4.114, 6.162], [4.663, 8.139, 0.96], [4.276, 8.286, 8.329], [3.84, 7.287, 6.966], [2.543, 0.577, 7.817], [2.103, 2.712, 7.207], [0.535, 5.904, 6.218], [5.606, 4.777, 8.866], [5.328, 0.542, 8.14], [0.718, 2.843, 5.213], [0.663, 5.229, 4.746], [4.492, 5.591, 7.074], [2.367, 5.915, 5.225], [5.543, 2.215, 8.787], [3.609, 1.452, 0.098], [2.027, 4.006, 4.292]]}}, "structure_relaxed_by_dft": {"cubic_cell_side_angstrom": 9.143, "positions_angstrom": {"B": [[2.865, 5.619, 2.352], [7.364, 5.512, 4.434], [4.369, 4.027, 5.26], [9.088, 5.489, 3.83], [4.984, 4.067, 3.673], [6.691, 8.541, 6.165], [9.124, 8.888, 8.423], [6.548, 4.083, 7.021], [3.79, 4.955, 1.137], [0.284, 3.449, 8.84], [0.619, 8.595, 6.331], [7.284, 1.164, 6.89], [7.005, 3.086, 1.457], [6.514, 5.893, 1.599], [7.36, 8.303, 8.957], [6.697, 7.051, 2.879], [1.828, 7.755, 3.699], [3.66, 8.272, 0.117], [2.603, 8.613, 2.514], [3.706, 4.061, 2.608], [3.367, 1.056, 3.025], [3.985, 0.329, 5.838], [7.884, 4.105, 3.596], [7.38, 6.831, 6.522], [5.159, 5.617, 0.639], [6.48, 4.536, 0.598], [4.771, 0.992, 4.432], [4.001, 3.284, 1.157], [2.237, 7.11, 9.053], [1.411, 4.678, 8.577], [8.055, 6.942, 8.061], [3.415, 7.091, 3.122], [8.107, 1.108, 4.257], [2.843, 2.403, 0.41], [2.179, 8.651, 5.396], [4.244, 8.52, 2.098], [0.098, 2.377, 4.397], [9.103, 6.997, 1.407], [6.329, 5.035, 3.162], [7.504, 2.736, 4.588], [3.772, 7.762, 5.922], [0.21, 4.135, 2.547], [8.002, 5.787, 0.579], [6.399, 1.435, 3.777], [5.476, 2.636, 4.84], [8.155, 0.481, 2.572], [7.798, 1.525, 1.045], [1.905, 0.365, 3.779], [5.174, 3.189, 6.528], [0.869, 7.5, 7.851], [1.21, 2.094, 0.45], [7.38, 7.312, 1.216], [0.225, 1.338, 1.68], [9.117, 6.856, 6.631], [2.286, 8.569, 0.909], [2.01, 4.001, 3.076], [2.771, 6.974, 4.86], [0.806, 7.911, 0.374], [1.106, 5.558, 2.243], [8.25, 0.289, 5.713], [2.932, 1.154, 4.847], [5.127, 0.612, 2.763], [8.281, 7.8, 5.451], [6.35, 0.132, 7.89], [1.034, 0.446, 0.48], [0.27, 4.851, 0.823], [6.335, 1.675, 2.036], [4.547, 6.964, 4.602], [8.15, 6.99, 4.016], [1.882, 3.085, 8.293], [3.066, 4.12, 8.941], [2.238, 5.61, 0.669], [7.771, 0.836, 8.59], [5.487, 2.709, 0.743], [8.973, 0.93, 7.122], [2.641, 0.649, 8.915], [7.78, 4.069, 5.806], [6.768, 2.616, 6.199], [6.469, 3.176, 3.183], [5.276, 7.811, 3.321], [0.459, 6.996, 3.078], [5.178, 4.927, 6.472], [5.363, 5.49, 4.769], [2.853, 2.516, 2.231], [8.868, 2.983, 1.252], [0.495, 1.153, 3.344], [0.991, 2.619, 2.618], [6.732, 5.446, 5.998], [8.179, 7.935, 2.564], [6.486, 7.624, 7.671], [5.255, 8.467, 5.227]], "H": [[2.263, 7.151, 7.751], [8.571, 3.314, 8.063], [5.529, 6.971, 7.809], [1.29, 5.223, 7.556], [6.993, 4.08, 8.143], [0.526, 1.852, 7.023], [3.752, 4.34, 8.018], [4.48, 2.566, 7.235], [4.23, 0.856, 6.843], [3.201, 4.057, 5.358], [5.167, 6.624, 0.044], [7.869, 5.705, 8.447], [2.581, 2.194, 5.272], [8.877, 4.137, 6.205], [4.704, 8.162, 0.94], [4.274, 8.211, 8.283], [3.822, 7.263, 6.973], [2.52, 0.523, 7.751], [2.099, 2.649, 7.221], [0.512, 5.927, 6.178], [5.545, 4.788, 8.863], [5.324, 0.55, 8.264], [0.749, 2.81, 5.256], [0.632, 5.14, 4.708], [4.482, 5.603, 7.131], [2.326, 5.956, 5.273], [5.672, 2.324, 8.792], [3.624, 1.462, 9.107], [2.015, 3.961, 4.243]]}}, "notes_on_the_results": {"known_limit": "A later test found that the cells of amorphous B₇₆H₂₄ at 2.201 g/cm³ (a packing of 102) have partly unmixed. On average, B is 95% of the atoms in a cell's richer half and 58% in the other, where a random mix would give about 82% and 69%. The means over the cells may therefore depend on their size, and needn't be a uniform film's. "}, "run_times": ["melt and quenches on learned NEPs in LAMMPS, and an anneal on PET-MAD-S 1.6, 6 runs (120 to 122 atoms): 4,497 to 4,666 s each on 4 vCPUs (Intel Xeon).", "r²SCAN+rVV10 relaxation in VASP, 6 runs (120 to 122 atoms): 427 to 1,267 s each on 16 vCPUs (AMD EPYC, Intel Xeon).", "r²SCAN response to a field in VASP, 4 runs (120 to 122 atoms): 647 to 937 s each on 16 vCPUs (AMD EPYC).", "r²SCAN+rVV10 force constants in VASP, 2 runs (120 atoms): 466 to 569 s each on 16 vCPUs (AMD EPYC).", "r²SCAN+rVV10 elastic constants in VASP, 6 runs (120 to 122 atoms): 604 to 1,191 s each on 16 vCPUs (AMD EPYC, Intel Xeon).", "HSE06 levels in VASP, 4 runs (120 to 122 atoms): 41 to 96 s each on 16 vCPUs (AMD EPYC, Intel Xeon).", "r²SCAN optical spectrum in VASP, 4 runs (120 to 122 atoms): 112 to 148 s each on 16 vCPUs (AMD EPYC, Intel Xeon).", "a step, with no result: 4,518 s on 16 vCPUs (AMD EPYC).", "r²SCAN+rVV10 force constants in VASP, with no result: 525 s on 16 vCPUs (AMD EPYC)."]}